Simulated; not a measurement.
{"formula": "YbO", "space_group": "Fm-3m", "property": "band gap", "method": {"name": "HSE06, without phonons or spin–orbit coupling, but for the values that name the coupling", "program": "dft", "known_error": "In our tests on two compounds of divalent ytterbium, HSE06's gap without spin–orbit coupling was 0.3 and 0.85 eV narrower than the measured one."}, "notes": ["The change that spin–orbit coupling makes to the gap is from HSE06 made self-consistent with it.", "HSE06 puts ytterbium's filled 4f levels too high, so a gap that starts from them is too narrow, and far too narrow with the coupling.", "The remaining notes are on the crystal's structure and ground state.", "r²SCAN binds trivalent Yb too weakly, by about 0.6 eV for each Yb atom beyond its usual error, and divalent YbCl₂ by 0.4, in our tests against measurement."], "caution": "Some of these results are doubtful; see the notes after them.", "structure": {"cell": {"a": 4.771}, "sites": [["Yb", "4a", 0, 0, 0], ["O", "4b", 0.5, 0.5, 0.5]], "relaxed_in": "r²SCAN", "starting_structure": "a measured one from the Crystallography Open Database"}, "values": {"band_gap_eV": 0.63, "gap_type": "indirect", "valence_top_at": "Γ", "conduction_bottom_at": "X", "least_direct_gap_eV": 0.74, "least_direct_gap_at": "X", "band_gap_with_spin_orbit_eV": 0.0}, "measured": ["The measured band gap is 0.25 eV, at an unstated temperature, by optical absorption, on an epitaxial film, taken here to be of the form with space group Fm-3m (Yamamoto et al., Applied Physics Letters, 2019).", "A measured gap includes the effects of vibrations and of spin–orbit coupling, which usually narrow it, and an optical one is lower again by the exciton's binding. Where the gap is indirect, a value that isn't said to be direct or indirect may be the lowest direct gap."], "ground_state": {"method": "r²SCAN", "program": "dft", "energy_above_hull_meV_per_atom": 0, "band_gap_eV": 0.0, "band_gap_with_spin_orbit_eV": 0.0, "magnetic_order": "none"}, "notes_on_the_results": {"notes": ["The structure was relaxed as a metal's, since r²SCAN leaves it no gap.", "With the coupling, the bands touch or nearly do, so any gap is under 0.05 eV.", "The real crystal may still have a narrow gap.", "The remaining notes are on the crystal's structure and ground state.", "Its volume ends 5% smaller than in the measured structure from which it began, which is beyond the usual error.", "r²SCAN puts ytterbium's filled 4f states too high, which often closes a gap. In that functional the crystal's electrons nearly fill whole bands, so the real one may well be a semiconductor.", "Spin–orbit coupling takes the ground state's density of states at the Fermi level from 0.51 to 0.26 per eV per atom. So large a change may come from a sharp peak, and is then unreliable."]}, "run_times": {"this_property": ["HSE06 single point with band energies, 2 runs (2 atoms, 8×8×8 k-mesh): 11 s (bands at 2 k-points) and 12 s (bands at 3 k-points) on 16 vCPUs (AMD EPYC).", "r²SCAN+SOC single point with band energies (2 atoms, 10×10×10 k-mesh, with a search for the band edges over many further k-points): 10 s on 4 vCPUs (AMD EPYC).", "HSE06+SOC single point with band energies (2 atoms, 8×8×8 k-mesh, bands at 2 k-points): 48 s on 16 vCPUs (AMD EPYC).", "Together these used 20 vCPU-minutes."]}}